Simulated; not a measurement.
{"formula": "Ca2Si", "space_group": "Pnma", "property": "large polarons", "method": {"name": "r²SCAN, by Fröhlich's model and Feynman's solution of it, from the band masses, the Born charges and the vibrations at Γ", "program": "dft", "known_error": "In our tests on six simple semiconductors and halides, the electrons' coupling lay within 20% of the value that follows from measurements in five (listed by Devreese, arXiv:cond-mat/0004497) and was half of it in CuCl (whose measured phonon we took from memory), and holes, edges of d or f bands and compounds of Pb, Bi or Po weren't tested."}, "notes": ["Masses are in electron masses, at the polar phonons' energy from each band edge, and α is the Fröhlich coupling. The model leaves out short-range forces, which can trap a carrier whatever its α."], "caution": "Some of these results are doubtful; see the notes after them.", "values": {"electron_frohlich_coupling": 0.476, "electron_polaron_binding_meV": 15, "electron_polaron_mass_m_e": 0.31, "hole_frohlich_coupling": 0.683, "hole_polaron_binding_meV": 22, "hole_polaron_mass_m_e": 0.57, "mean_longitudinal_polar_phonon_meV": 31}, "structure": {"cell": {"a": 7.619, "b": 4.815, "c": 9.007}, "sites": [["Ca", "4c", 0.0194, 0.25, 0.1776], ["Ca", "4c", 0.1537, 0.25, 0.5751], ["Si", "4c", 0.2534, 0.25, 0.8958]], "relaxed_in": "r²SCAN", "starting_structure": "a calculated one from the Materials Project"}, "ground_state": {"method": "r²SCAN", "program": "dft", "energy_above_hull_meV_per_atom": 0, "magnetic_order": "none"}, "notes_on_the_results": {"notes": ["ε∞ is 12.61 and ε₀ is 24.8, and 1/ε∞ − 1/ε₀, as a mean over directions, is 0.0390. The longitudinal polar modes that screen most lie between 22 and 37 meV.", "Electrons, at Γ: the conductivity mass is 0.28, and α uses ⟨√m⟩² = 0.34. Summed over the polar modes, α is 0.48, and with a mean phonon of 31 meV the length √(ħ/2mω) is 19.0 Å. The polaron is bound by 14.9 meV, and its mass is 0.31. With the band's anisotropy, the coupling is taken to add to the polaron's mass as α = 0.60 would in a round band. By direction and band, the masses run from about 0.13 to 0.70 or more, so one mass stands for them only roughly.", "Holes, at Γ: the conductivity mass is 0.48, and α uses ⟨√m⟩² = 0.69. Summed over the polar modes, α is 0.68, and with a mean phonon of 31 meV the length √(ħ/2mω) is 13.2 Å. The polaron is bound by 21.7 meV, and its mass is 0.57. With the band's anisotropy, the coupling is taken to add to the polaron's mass as α = 1.03 would in a round band. By direction and band, the masses run from about 0.18 to 1.9 or more, so one mass stands for them only roughly.", "With so narrow a calculated gap, ε∞ and a light band's mass can be far off, and the polarons' values with them.", "The remaining notes are on the crystal's structure and ground state.", "At its size, the gap in r²SCAN is typically 20 to 40% too narrow, by our tests, and can be under half the real one."]}, "run_times": {"this_property": ["r²SCAN DFPT Γ-point phonons, permittivity and Born charges with their ground state (12 atoms, 120 k-points, further k-points of its own for the field's response): 94 s on 16 vCPUs (AMD EPYC).", "r²SCAN single point with band energies (12 atoms, 72 k-points, bands at 56 k-points): 9 s on 16 vCPUs (AMD EPYC).", "r²SCAN single point with band energies (12 atoms, 72 k-points, bands at 4 k-points): 11 s on 4 vCPUs (AMD EPYC).", "Together these used 28 vCPU-minutes."]}}